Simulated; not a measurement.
{"formula": "In2Te2S", "space_group": "C2/m", "property": "large polarons", "method": {"name": "r²SCAN+rVV10, by Fröhlich's model and Feynman's solution of it, from the band masses, the Born charges and the vibrations at Γ, with the response to a field in r²SCAN", "program": "dft", "known_error": "In our tests on six simple semiconductors and halides, the electrons' coupling lay within 20% of the value that follows from measurements in five (listed by Devreese, arXiv:cond-mat/0004497) and was half of it in CuCl (whose measured phonon we took from memory), and holes, edges of d or f bands and compounds of Pb, Bi or Po weren't tested."}, "notes": ["Spin–orbit coupling is left out. Where an edge is made of the levels of In or Te, other than s levels, it can change that carrier's mass severalfold, and the other values change with the mass.", "Masses are in electron masses, at the polar phonons' energy from each band edge, and α is the Fröhlich coupling. The model leaves out short-range forces, which can trap a carrier whatever its α.", "Here k is in the reciprocal vectors of the cell that is given.", "The remaining notes are on the crystal's structure and ground state.", "The gap in r²SCAN+rVV10 is typically 20 to 30% too narrow, by our tests.", "With spin–orbit coupling a gap in r²SCAN+rVV10 is usually too narrow, so it needn't be nearer the real one than the gap without."], "caution": "Some of these results are doubtful; see the notes after them.", "values": {"electron_frohlich_coupling": null, "electron_polaron_binding_meV": null, "electron_polaron_mass_m_e": null, "hole_frohlich_coupling": null, "hole_polaron_binding_meV": null, "hole_polaron_mass_m_e": null, "mean_longitudinal_polar_phonon_meV": null}, "structure": {"cell": {"a": 15.414, "b": 4.317, "c": 11.884, "beta": 118.47}, "sites": [["In", "4i", 0.1514, 0, 0.0056], ["In", "4i", 0.2192, 0, 0.3619], ["Te", "4i", 0.1454, 0, 0.5438], ["Te", "4i", 0.3676, 0, 0.1578], ["S", "4i", 0.0816, 0, 0.1502]], "relaxed_in": "r²SCAN+rVV10", "starting_structure": "a calculated one from the Alexandria database"}, "ground_state": {"method": "r²SCAN+rVV10", "program": "dft", "energy_above_hull_meV_per_atom": 65, "magnetic_order": "none"}, "notes_on_the_results": {"notes": ["A vibration at Γ is imaginary, at 31i cm⁻¹, so the crystal would distort. That vibration's kinetic energy is 97% S.", "ε∞ is 6.62. What follows is for the undistorted crystal, and leaves out any vibration that stays imaginary with the long wave's own field. By the others, 1/ε∞ − 1/ε₀, as a mean over directions, is 0.117. The longitudinal polar modes that screen most lie between 3 and 38 meV. One mean stands for them only roughly. Of all this, only ε∞ counts as a value.", "Electrons, at the zone-boundary point k = (1, 0, 0): the conductivity mass is 0.37, and α uses ⟨√m⟩² = 0.48. Summed over the polar modes, α is 3.86, and with a mean phonon of 7 meV the length √(ħ/2mω) is 32.9 Å. The polaron is bound by 29.7 meV, and its mass is 1.8. With the band's anisotropy, the coupling is taken to add to the polaron's mass as α = 5.40 would in a round band. By direction and band, the masses run from about 0.18 to 3.8 or more, so one mass stands for them only roughly. None of these numbers for the electrons counts as a value, since the crystal would distort.", "Holes, at Γ: the conductivity mass is 0.46, and α uses ⟨√m⟩² = 0.76. Summed over the polar modes, α is 4.66, and with a mean phonon of 7 meV the length √(ħ/2mω) is 26.2 Å. The polaron is bound by 36.5 meV, and its mass is 18. With the band's anisotropy, the coupling is taken to add to the polaron's mass as α = 8.28 would in a round band. By direction and band, the masses run from about 0.17 to 4.1 or more, so one mass stands for them only roughly. The polaron's mass is unsure, since at so strong a coupling it rises steeply with any error in α, and the carrier may trap itself. None of these numbers for the holes counts as a value, since the crystal would distort.", "With so narrow a calculated gap, ε∞ and a light band's mass can be far off, and the polarons' values with them."]}, "run_times": {"this_property": ["r²SCAN+rVV10 finite-difference Γ-point phonons with their ground state (10 atoms, 54 k-points): 77 s on 16 vCPUs (AMD EPYC).", "r²SCAN DFPT permittivity and Born charges with their ground state (10 atoms, 54 k-points, 225-point k-mesh for the density and further k-points of its own for the field's response): 2.2 min on 16 vCPUs (AMD EPYC).", "r²SCAN+rVV10 single point with band energies, 2 runs (10 atoms, 36 k-points, bands at 105 k-points): 14 s each on 16 vCPUs (AMD EPYC).", "r²SCAN+rVV10 single point with band energies, 2 runs (10 atoms, 36 k-points): 12 s (bands at 10 k-points) and 14 s (bands at 20 k-points) on 4 vCPUs (AMD EPYC).", "Together these used 64 vCPU-minutes."]}}